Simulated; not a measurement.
{"subject": "Diffusion of one Au adatom on one layer of pseudomorphic Au on W(110)", "series": ["Adatoms on one layer of pseudomorphic Au on W(110), in which the adatom changes", "Au adatoms on W(110), with a pseudomorphic cap beneath them, in which the cap changes"], "substrate": "The cell has Au₁₆W₄₈ and one adatom, in 10.95 × 10.95 Å at 109°, and is 22.2 Å high. It was cut from the bcc crystal (a = 3.162 Å in r²SCAN+rVV10), with close-packed rows along x, and its lowest 32 atoms are held. The added element's arrangement is a chosen model, begun on the sites that continue the metal's own stacking, and wasn't compared with others, such as mixed, clustered or misfitted ones. The clean slab was relaxed in each semilocal method, also from one random shake, after which it distorted by up to 0.51 Å in r²SCAN+rVV10 (which lowers the cell by 0.55 eV). Each method keeps its own lowest structure, and the others' began from r²SCAN+rVV10's. No other reconstruction was tried, whatever the real face does.", "method": {"r²SCAN+rVV10": "Plane-wave PAW in the DFT code, with a cutoff of 450 eV (the middle of a smooth one), 3 × 3 k-points centred on Γ, Gaussian smearing of 0.15 eV extrapolated to zero, and a dipole correction. Sites and saddles were run without spin, unless a test of each found a lower magnetic state. Each site and saddle is converged to 0.03 eV/Å on DFT's own forces, and each saddle's DFT curvature along its path is negative or nearly zero, unless a doubt says otherwise. Forces had an SCF tolerance of 1e-6 eV an atom, which is looser than the default. Each energy had the default, and the program's search for lower electronic states.", "PBEsol": "Converged in the same way at its own lattice constant (-0.2%), with a cutoff of 420 eV. Its points began at r²SCAN+rVV10's, and it had no search of its own for other sites or paths.", "RPBE": "Converged in the same way at its own lattice constant (+1.1%), with a cutoff of 420 eV. Its points began at r²SCAN+rVV10's, and it had no search of its own for other sites or paths.", "search": "The learned potential PET-MAD-S v1.6.0 and then PET-OMat-S v1.0.0, corrected to this case's 20 r²SCAN+rVV10 points, proposed the structures. From 9 unlike places it found 1 site and traced 2 paths between sites, and 3 exchanges with one surface atom, of which DFT followed the lowest if it came within about 0.6 eV of the hops. Every energy here is DFT's, but which sites a saddle joins, and the stability of each point in other directions, rest on that corrected potential.", "left_out": "The energies have no zero-point or thermal part, and no spin–orbit coupling. The cell is neutral, and the surface has no defects but those named."}, "known_errors": ["No measurement on a strained, capped, alloyed or partly covered metal was compared. Against 87 measured barriers on flat faces, mostly of metals, r²SCAN+rVV10's median error is 26% (0.08 eV), more often too high than too low, which misses our mark of 20%. Between cases that share an adatom or a substrate and differ by over 0.1 eV, it has the right order in 169 of 186 pairs, with a mean error of 47% of the mean difference. The measurements have errors too, and those of different laboratories sometimes differ severalfold. On the 67 that all three have, the median errors are 25% in r²SCAN+rVV10, 26% in PBEsol and 19% in RPBE.", "Against 26 measured adsorption energies of metal atoms, nearly all on metals, r²SCAN+rVV10's median error is 26% (0.53 eV; always guessing the measured median gives 15%), and it binds too strongly in 21. That misses our mark of 10%.", "A harder search from other starts, begun on another potential, was made for 24 random cases of this sort. It changed none of 31 barriers by over 0.03 eV, and 2 more had a value in only one of the searches. Rearranged structures are only met by chance, and it met one over 0.1 eV below the usual search's lowest in 1 of those cases. In one its lowest site was 1.6 eV (20%) higher.", "In 15 random cases on flat metals, two more layers with a finer k-mesh and more vacuum changed barriers by a mean of 0.01 eV (2% of their mean size) and at most 0.03 eV, and adsorption energies by a mean of 0.04 eV (1% or less of their mean size) and at most 0.14 eV. In 1 case the larger cell gave no barrier. In one more the two cells' lowest sites were unlike structures, 2.8 eV apart.", "In 11 random cases on flat metals, a wider cell changed barriers by a mean of 0.01 eV (3% of their mean size) and at most 0.07 eV, and adsorption energies by a mean of 0.04 eV (1% of their mean size) and at most 0.11 eV. In one more the two cells' lowest sites were unlike structures, 1.1 eV apart."], "meanings": "An adsorption energy is from the clean slab and the free atom, and is negative where the atom binds. A barrier for hopping is the highest saddle on the lowest route that was found from the adatom's lowest site to a copy of it, less that site's energy. A structure counts as rearranged, and not as a site, if an atom of the slab has left its place, or if the adatom lies over 2 Å below where it would touch the slab from above (by covalent radii). In an exchange the adatom takes a surface atom's place, and that atom becomes the adatom. Its barrier also counts from the lowest site.", "energies_eV": {"barrier for hopping, in the easiest direction": {"r²SCAN+rVV10": 0.3, "PBEsol": 0.326, "RPBE": 0.211}, "barrier for exchange with a surface atom": {"r²SCAN+rVV10": 0.733, "PBEsol": 0.898, "RPBE": 0.467}, "adsorption energy": {"r²SCAN+rVV10": -3.308, "PBEsol": -3.182, "RPBE": -2.207}}, "agreement_between_methods": ["The barrier for hopping spans 0.115 eV among these 3 methods, or 41% of their mean size.", "The adsorption energy spans 1.101 eV among these 3 methods, or 38% of their mean size.", "Of the easiest hop and exchange, the easiest hop is lower in r²SCAN+rVV10, PBEsol and RPBE.", "They agree on the sign of each energy that more than one of them gives."], "rates_per_second": {"about": "At 25, 100, 250 and 400 °C, for crossing one copy of that saddle from the site that its barrier counts from, by transition-state theory with no tunnelling or recrossing. Every method takes r²SCAN+rVV10's prefactors, which treat the adatom alone, on a held slab, as a quantum harmonic oscillator. The prefactors haven't been checked against measurements, and an error of 0.1 eV in a barrier changes a rate 49-fold at 25 °C and 5.6-fold at 400 °C.", "hopping, in the easiest direction": {"prefactor": "1.0e12, 1.0e12, 1.0e12, 1.0e12 (from vibrations of 0.9, 2.2 and 3.3 THz at the site, and 1.9 and 3.5 THz across the saddle)", "r²SCAN+rVV10": "8.7e6, 9.1e7, 1.3e9, 5.8e9", "PBEsol": "3.2e6, 4.1e7, 7.4e8, 3.7e9", "RPBE": "2.8e8, 1.5e9, 9.5e9, 2.7e10", "fastest_over_slowest": "88, 36, 13, 7.3"}, "exchange with a surface atom": {"prefactor": "1.0e12, 1.0e12, 1.0e12, 1.0e12 (assumed to be that for hopping in the easiest direction, so these rates may be tenfold off or more)", "r²SCAN+rVV10": "4.2e-1, 1.3e2, 8.9e4, 3.3e6", "PBEsol": "6.8e-4, 7.6e-1, 2.3e3, 1.9e5", "RPBE": "1.3e4, 5.1e5, 3.3e7, 3.3e8", "fastest_over_slowest": "1.9e7, 6.6e5, 1.4e4, 1.7e3"}}, "routes_in_r²SCAN+rVV10": {"barrier for hopping, in the easiest direction": "Routes of this height span the whole plane. On the corrected potential one of them has 1 move, of 2.7 Å, and advances by (-2.7, 0.0) Å.", "barrier for exchange with a surface atom": "On the corrected potential the Au atom that is pushed out ends 3.2 Å from where the adatom was, along [001]."}, "sites_and_saddles_in_r²SCAN+rVV10": {"lowest site": {"place": "a long bridge (the lattice's own site)", "nearest_neighbours_A": "2 Au at 2.68, 1 Au at 2.86, 1 Au at 3.00", "height_over_the_clean_slab's_outermost_atom_A": 2.01, "most_displaced_atom_of_the_slab": "Au, by 0.16 Å", "adatom's_Bader_charge_e": -0.14, "adatom's_Hirshfeld_moment_muB": 0.0, "change_in_the_work_function_eV": -0.08, "atoms_around_the_adatom_A": "Au 0.00 0.00 0.00; Au -1.11 -1.34 -2.04; Au 0.89 1.49 -2.04; Au 1.66 -1.17 -2.01; Au -1.86 1.31 -1.96; Au -0.11 -3.88 -2.00; Au 3.63 1.40 -2.00; W -0.52 0.37 -4.35"}, "saddle of the hop": {"energy_over_the_lowest_site_eV": 0.3, "place": "a short bridge", "nearest_neighbours_A": "2 Au at 2.65", "height_over_the_clean_slab's_outermost_atom_A": 2.18, "most_displaced_atom_of_the_slab": "Au, by 0.09 Å", "adatom's_Bader_charge_e": -0.15, "adatom's_Hirshfeld_moment_muB": 0.0, "change_in_the_work_function_eV": -0.1, "adatom's_rough_share_of_the_motion_along_the_path": 0.96, "atoms_around_the_adatom_A": "Au 0.00 0.00 0.00; Au 1.40 0.02 -2.25; Au -1.42 0.04 -2.24; Au -0.44 -2.53 -2.13; Au 0.50 2.62 -2.13; Au 2.30 -2.57 -2.18; Au -2.24 2.65 -2.18"}, "saddle of the exchange": {"energy_over_the_lowest_site_eV": 0.733, "nearest_neighbours_A": "1 Au at 2.63, 1 Au at 2.69, 1 Au at 2.74, 1 Au at 2.77", "height_over_the_clean_slab's_outermost_atom_A": 1.76, "most_displaced_atom_of_the_slab": "Au, by 2.20 Å, with its neighbours 1 Au at 2.63, 1 Au at 2.69, 1 Au at 2.74, 1 Au at 2.77 Å", "adatom's_Bader_charge_e": -0.13, "adatom's_Hirshfeld_moment_muB": 0.0, "change_in_the_work_function_eV": 0.07, "adatom's_rough_share_of_the_motion_along_the_path": 0.41, "atoms_around_the_adatom_A": "Au 0.00 0.00 0.00; Au -1.52 -2.15 0.00; Au 1.12 1.66 -1.80; Au 1.76 -1.02 -1.84; Au -1.62 1.38 -1.77; Au 0.03 -3.46 -1.84; Au -3.36 -1.09 -1.77; W -0.28 0.50 -4.08"}}, "clean_surface": {"work_function_eV": {"r²SCAN+rVV10": 5.0, "PBEsol": 5.05, "RPBE": 4.74}, "top_layer's_d_band_centre_from_the_Fermi_level_eV": {"r²SCAN+rVV10": {"Au": -4.29}}}, "free_atom": {"moment_muB": {"r²SCAN+rVV10": 1.0, "PBEsol": 1.0, "RPBE": 1.0}}, "run_times": ["r²SCAN+rVV10 relaxation of a bulk metal in the DFT code (1 atoms): 9 s on 8 vCPUs (AMD EPYC).", "r²SCAN+rVV10 relaxation of a clean slab (64 atoms): 449 s on 16 vCPUs (AMD EPYC).", "search for sites and paths on the learned potential PET-MAD-S v1.6.0 (65 atoms): 244 s on 8 vCPUs (Intel Xeon).", "r²SCAN+rVV10 single points that steer the search in the DFT code, 4 runs (65 atoms): 114 to 178 s each on 16 vCPUs (AMD EPYC, Intel Xeon).", "search for sites and paths on the learned potential PET-OMat-S v1.0.0, corrected to the DFT points so far, 3 runs (65 atoms): 149 to 284 s each on 8 vCPUs (AMD EPYC).", "r²SCAN+rVV10 points that settle a minimum, and its search for lower states, in the DFT code (65 atoms): 492 s on 16 vCPUs (AMD EPYC).", "r²SCAN+rVV10 points that settle a saddle, and its search for lower states, in the DFT code, 2 runs (65 atoms): 462 to 774 s each on 16 vCPUs (AMD EPYC).", "r²SCAN+rVV10 single point of a clean slab, with the search for lower states, in the DFT code (64 atoms): 470 s on 16 vCPUs (Intel Xeon).", "r²SCAN+rVV10 states of a free atom in the DFT code (1 atoms): 21 s on 8 vCPUs (AMD EPYC).", "r²SCAN+rVV10 single points for the adatom's vibrations in the DFT code, 2 runs (65 atoms): 250 to 337 s each on 16 vCPUs (AMD EPYC, Intel Xeon 6975P-C).", "PBEsol relaxation of a bulk metal in the DFT code (1 atoms): 8 s on 8 vCPUs (AMD EPYC).", "PBEsol relaxation of a clean slab, 2 runs (64 atoms): 27 to 216 s each on 16 vCPUs (AMD EPYC).", "PBEsol single point of a clean slab, with the search for lower states, in the DFT code (64 atoms): 218 s on 16 vCPUs (AMD EPYC).", "PBEsol states of a free atom in the DFT code (1 atoms): 10 s on 8 vCPUs (AMD EPYC).", "PBEsol points that settle a minimum, and its search for lower states, in the DFT code (65 atoms): 396 s on 16 vCPUs (AMD EPYC 9755).", "PBEsol points that settle a saddle, and its search for lower states, in the DFT code, 2 runs (65 atoms): 308 to 378 s each on 16 vCPUs (AMD EPYC, Intel Xeon 6975P-C).", "RPBE relaxation of a bulk metal in the DFT code (1 atoms): 7 s on 8 vCPUs (AMD EPYC).", "RPBE relaxation of a clean slab, 2 runs (64 atoms): 28 to 196 s each on 16 vCPUs (AMD EPYC).", "RPBE single point of a clean slab, with the search for lower states, in the DFT code (64 atoms): 236 s on 16 vCPUs (AMD EPYC).", "RPBE states of a free atom in the DFT code (1 atoms): 9 s on 8 vCPUs (AMD EPYC).", "RPBE points that settle a minimum, and its search for lower states, in the DFT code (65 atoms): 281 s on 16 vCPUs (AMD EPYC).", "RPBE points that settle a saddle, and its search for lower states, in the DFT code, 2 runs (65 atoms): 254 to 489 s each on 16 vCPUs (AMD EPYC, Intel Xeon 6975P-C)."]}